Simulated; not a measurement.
{"subject": "Segregation of P in place of Al to the Σ3 (111)[1-10] symmetric tilt boundary of RuAl (CsCl type)", "series": ["Guests in place of Al at the Σ3 (111)[1-10] symmetric tilt boundary of RuAl (CsCl type), in which the guest changes", "P in place of Al at the grain boundaries of RuAl (CsCl type), in which the boundary changes"], "method": "Plane-wave PAW r²SCAN, at a cutoff of 450 eV, with no spin–orbit coupling, zero-point energy or entropy. The periodic cell has 112 sites and one guest for every 0.62 nm² of the boundary, 8.4 Å from its images. Its size is fixed, and its second boundary, whose atoms are held, is 12.5 Å away. The learned potential PET-MAD proposed forms at the boundary from 20 starts. r²SCAN relaxed 2 of those forms, mostly the likeliest to be lowest. The perfect crystal, in a cell of 128 sites, was searched likewise. Throughout, the perfect crystal included, the guest replaces one Al atom. It may prefer another sort of site, which isn't compared here. A guest beside a vacancy wasn't tried, and a large one may lie lower there. Relaxations ran to 0.015 eV/Å, looser than the program's default, on 6 k-points with a Gaussian smearing of 0.25 eV. Each energy is a single point on 39 k-points, at a smearing of 0.15 eV, with a search for lower electronic states, extrapolated to no smearing. In those the program solves a few k-points and interpolates to the rest, which isn't its default, and the search's trials take a coarser mesh. The other cells' meshes are about as dense. The other methods are such single points on r²SCAN's lowest structures, scaled to their own volume of RuAl: PBEsol (360 eV, lengths × 0.9975) and RPBE (360 eV, lengths × 1.0131). Neighbours are an element's atoms up to 1.25 times as far as its nearest. A segregation energy is a form's energy less that of the guest's lowest form in the perfect crystal, so a negative one means that the boundary binds it. Whether the guest would dissolve or precipitate isn't tested.", "known_errors": "In our tests on 6 cases in conducting compounds, twice the area moved the lowest segregation energy by 0.03 eV on average (3% of the mean size, and at most 0.05 eV), and the change in the work of separation by 0.02 eV on average (2% of the mean size, and at most 0.03 eV). Harder searches on other potentials found a form over 0.05 eV lower, in the bulk or at the boundary, in 1 of 20 random cases, and on the faces in 1 of 20. The wider cells were of NiAl, RuAl and TiN, the searches were in those, ZrN and TaN, and neither had a silicide or an antisite.", "lab_check": "Too few measurements could be compared to pass or fail our segregation energies in conducting compounds. Against the only one, a loosely measured free energy in NiAl, r²SCAN bound the guest too strongly, by 438% of the measured size.", "clean_boundary": {"method": "r²SCAN", "crystal": "CsCl type", "sigma": 3, "disorientation_deg": 60.0, "energy_J_m2": 1.557, "excess_volume_A": 0.43, "work_of_separation_J_m2": 4.41, "roomiest_hole_radius_A": 2.08, "roomiest_hole_radius_in_the_bulk_A": 1.67, "repeat_in_coincidence_cells": 1, "found_by": "A search of 1,140 trials on interatomic potentials, ranked by the learned PET-MAD, varied the grains' slide, the boundary's number of atoms and its repeat, at the crystal's composition. r²SCAN relaxed the lowest candidates, and this is the lowest of those that ended soundly, or the simplest that ties with it."}, "in_the_perfect_crystal": [{"form": "in place of Al", "r²SCAN": {"site_without_the_guest": {"neighbours": "8 Ru at a mean 2.58 Å and 6 Al at a mean 2.98 Å", "Voronoi_volume_A3": 13.3}, "guest_to_neighbours_A": {"Ru": [2.48, 2.48, 2.48, 2.48, 2.48, 2.48, 2.48, 2.48], "Al": [3.07, 3.07, 3.07, 3.07, 3.07, 3.07]}, "guest_Voronoi_volume_A3": 12.3, "largest_move_of_the_host_A": 0.1, "guest_Bader_charge_e": -0.27}}], "at_the_boundary": [{"form": "in place of Al, 2.0 Å from the plane (the tightest site)", "such_places_per_nm2": 12.98, "r²SCAN": {"site_without_the_guest": {"neighbours": "7 Ru at a mean 2.54 Å and 6 Al at a mean 3.08 Å", "Voronoi_volume_A3": 14.4}, "guest_to_neighbours_A": {"Ru": [2.32, 2.45, 2.45, 2.45, 2.45, 2.45, 2.45], "Al": [3.02, 3.02, 3.02, 3.3, 3.3, 3.3]}, "guest_Voronoi_volume_A3": 13.3, "largest_move_of_the_host_A": 0.16, "guest_Bader_charge_e": -0.28, "segregation_energy_eV": -0.14}}, {"form": "in place of Al, on the plane (the roomiest site)", "such_places_per_nm2": 6.49, "r²SCAN": {"site_without_the_guest": {"neighbours": "8 Ru at a mean 2.68 Å and 6 Al at a mean 3.12 Å", "Voronoi_volume_A3": 15.8}, "guest_off_that_site_A": 0.45, "guest_to_neighbours_A": {"Ru": [2.37, 2.4, 2.4, 2.4, 2.77, 2.94, 2.94, 2.94], "Al": [2.89, 2.89, 2.89, 3.51, 3.51, 3.51]}, "guest_Voronoi_volume_A3": 15.1, "largest_move_of_the_host_A": 0.29, "guest_Bader_charge_e": -0.3, "segregation_energy_eV": 1.38}}], "lowest_form": {"segregation_energy_eV": {"r²SCAN": -0.14, "PBEsol": -0.08, "RPBE": -0.13}, "agreement": "The methods agree on the sign. In r²SCAN, PBEsol and RPBE the boundary binds the guest. They span 0.06 eV, or 43% of the largest."}, "cohesion": {"method": "The cell is parted at a weak cut, though not the weakest, by 13 Å of vacuum, with a dipole correction, and relaxed. The change in the work of separation is the guest's energy on the faces less that in its lowest form at the boundary (Rice and Wang's measure), so a positive one strengthens it and a negative one embrittles it. This is ideal brittle parting, with no plasticity, and it matters only as far as the guest gathers there. r²SCAN relaxed 3 of the potential's forms on the faces.", "lab_check": "Too few measurements could be compared to pass or fail our changes to cohesion in conducting compounds. r²SCAN had the right sign for 0 of 2 guests that mechanical tests find to strengthen NiAl's boundaries, or for 2 of 2 with the guest left where the cut finds it. No other compound was checked.", "doubts": ["Some of these results are doubtful; see the notes after them."], "with_the_guest_in_its_lowest_form_on_or_just_under_either_face": {"form": "in place of Al, 0.8 Å beneath the outermost plane of a face that ends in Ru", "r²SCAN": {"site_without_the_guest": {"neighbours": "7 Ru at a mean 2.53 Å and 3 Al at a mean 3.00 Å"}, "guest_to_neighbours_A": {"Ru": [2.24, 2.34, 2.35, 2.35, 2.45, 2.47, 2.78], "Al": [2.76, 3.16, 3.18]}, "guest_Voronoi_volume_A3": 14.1, "largest_move_of_the_host_A": 0.38, "guest_Bader_charge_e": -0.24, "change_in_work_function_eV": 0.06, "segregation_energy_eV": -1.07}, "change_in_work_of_separation_eV_per_guest": {"r²SCAN": -0.93, "PBEsol": -1.07, "RPBE": -0.98}, "at_this_coverage": {"r²SCAN": {"J_m2": -0.24, "percent_of_the_clean_work": -5.5}}, "agreement": "The methods agree on the sign. In r²SCAN, PBEsol and RPBE it lowers the work of this parting, which may not be the easiest. They span 0.14 eV, or 13% of the largest."}, "with_the_guest_left_where_that_cut_finds_it": "the same form", "notes_on_the_results": {"doubts": ["In r²SCAN, PBEsol and RPBE, on the faces, the cell without the guest is magnetic, and the guest can change its moments.", "So its faces are metastable, and the value of a guest that disturbs them is unsure by up to about 0.8 eV."]}}, "structure": {"about": "The lowest form at the boundary, relaxed in r²SCAN, in Å, from the guest outwards. The boundary is normal to z.", "cell": [[8.437, 0.0, 0.0], [4.219, 7.307, 0.0], [0.0, 0.0, 24.968]], "atoms": "P 0.00 0.00 0.00; Ru 0.00 0.00 -2.32; Ru -1.97 -1.14 0.90; Ru 0.00 -2.39 -0.53; Ru 1.98 -1.14 0.89; Ru 0.00 2.28 0.89; Ru -2.07 1.20 -0.53; Ru 2.07 1.20 -0.53; Al -2.17 -1.25 -1.69; Al 2.17 -1.25 -1.69; Al 0.00 2.50 -1.69; Al 0.00 -2.50 2.14; Al -2.17 1.26 2.14; Al 2.17 1.26 2.15; Ru 2.10 -1.21 3.22; Ru 0.00 2.43 3.22; Ru -2.10 -1.21 3.22; Al 0.00 0.00 4.05; Al 0.00 -2.43 -3.28; Al -2.11 1.22 -3.28; Al 2.11 1.22 -3.28; Al -2.11 -3.65 0.16; Al -4.22 -0.01 0.16; Ru -2.10 -1.21 -4.15; Ru 2.10 -1.21 -4.15; Ru 0.00 2.42 -4.16; Ru 4.22 0.01 -2.39; Ru 2.11 3.65 -2.39; Ru -4.22 -2.43 -0.48; Ru 4.22 2.44 0.93; Al 0.00 0.00 -5.05; Al 4.22 2.44 -1.64; Al -4.22 -2.43 2.09; Ru 0.00 -2.44 4.74; Ru -2.11 1.22 4.74; Ru 2.11 1.22 4.74; Al -2.12 -3.65 4.06; Al -4.22 -0.01 4.06; Al -4.22 -2.43 -3.29; Ru 4.22 2.44 3.29; Al 2.11 -1.22 5.82; Al 0.00 2.44 5.82; Al -2.11 -1.22 5.82; Ru -2.11 1.22 -5.91; Ru 2.11 1.22 -5.91; Ru 0.00 -2.44 -5.91; Ru 4.22 2.44 -4.14; Al 2.11 3.65 -5.03; Al 4.22 0.00 -5.03; Ru 0.00 0.00 6.59; Ru -4.22 -2.43 4.72; Al 0.00 2.44 -6.65; Al -2.11 -1.22 -6.65; Al 2.11 -1.22 -6.65; Al -6.32 -3.65 0.16; Al 4.22 2.44 5.85; Ru -4.22 -2.44 -5.90; Ru 6.32 3.65 -2.39; Ru 0.00 0.00 -7.78; Ru 2.11 -3.65 6.59; Ru -2.11 -3.65 6.59; Ru 4.22 0.00 6.59; Al 0.00 -2.43 7.46; Al 2.11 1.22 7.46; Al -2.11 1.22 7.46; Al 4.22 2.43 -6.64; Al -6.32 -3.65 4.06; Ru 2.11 -1.22 8.33; Ru 0.00 2.44 8.33; Ru -2.11 -1.22 8.33; Al 0.00 -2.44 -8.44; Al 2.11 1.22 -8.44; Al -2.11 1.22 -8.44; Ru 2.11 3.65 -7.78; Ru -2.11 3.65 -7.78; Ru -4.22 0.00 -7.78; Al 6.33 3.65 -5.03; Al -4.22 -2.43 7.45; Al 0.00 0.00 9.21; Ru 0.00 2.44 -9.23; Ru 2.11 -1.22 -9.23; Ru -2.11 -1.22 -9.23; Ru 4.22 2.44 8.34; Al -4.22 -2.44 -8.44; Al 2.11 3.65 9.22; Al -2.11 3.65 9.22; Al -4.22 0.00 9.22; Ru -2.11 1.22 10.08; Ru 2.11 1.22 10.08; Ru 0.00 -2.44 10.08; Al 0.00 0.00 -10.39; Ru 4.22 2.44 -9.23; Al 0.00 2.43 10.82; Al 2.11 -1.22 10.82; Al -2.11 -1.22 10.82; Ru -4.22 -2.44 10.08; Al -2.11 3.65 -10.39; Al 4.22 0.00 -10.39; Al 2.11 3.65 -10.39; Ru 0.00 2.44 -11.55; Ru 2.11 -1.22 -11.55; Ru -2.11 -1.22 -11.55; Al 4.22 2.43 10.83; Ru 0.00 0.00 11.96; Ru 4.22 2.44 -11.55; Al 0.00 -2.44 -12.35; Al 2.11 1.22 -12.35; Al -2.11 1.22 -12.35; Ru 2.11 3.65 11.96; Ru -4.22 0.00 11.96; Ru -2.11 3.65 11.96; Al -4.22 -2.44 -12.35"}, "run_times": ["relaxations with the learned potential PET-MAD, which propose the guest's sites, 3 runs (112 to 128 atoms): 54 to 86 s each on 16 vCPUs (AMD EPYC, Intel Xeon).", "r²SCAN relaxation, 11 runs (112 to 128 atoms): 88 to 4,752 s each on 8 vCPUs (AMD EPYC, Intel Xeon).", "r²SCAN single point, with a search for lower electronic states, in the DFT code, 3 runs (112 to 128 atoms): 162 to 1,462 s each on 16 vCPUs (AMD EPYC, Intel Xeon).", "r²SCAN single point, with a search for lower electronic states, in the DFT code, 2 runs (112 to 128 atoms): 39 to 79 s each on one H200.", "PBEsol stresses of the perfect crystal, for its lattice, in the DFT code (2 atoms): 5 s on 16 vCPUs (AMD EPYC).", "PBEsol single point, with a search for lower electronic states, in the DFT code, 3 runs (112 to 128 atoms): 17 to 33 s each on one H200.", "RPBE stresses of the perfect crystal, for its lattice, in the DFT code (2 atoms): 5 s on 16 vCPUs (AMD EPYC).", "RPBE single point, with a search for lower electronic states, in the DFT code, 2 runs (112 to 128 atoms): 25 to 56 s each on one H200.", "RPBE single point, with a search for lower electronic states, in the DFT code (128 atoms): 21 s on one H100.", "r²SCAN single point, with a search for lower electronic states, in the DFT code, 3 runs (112 atoms): 629 to 1,647 s each on 8 vCPUs (AMD EPYC, Intel Xeon).", "PBEsol single point, with a search for lower electronic states, in the DFT code, 2 runs (112 atoms): 312 to 584 s each on 8 vCPUs (AMD EPYC, Intel Xeon).", "RPBE single point, with a search for lower electronic states, in the DFT code, 2 runs (112 atoms): 357 to 640 s each on 8 vCPUs (AMD EPYC, Intel Xeon).", "PBEsol single point, with a search for lower electronic states, in the DFT code (112 atoms): 1,815 s on 16 vCPUs (Intel Xeon).", "RPBE single point, with a search for lower electronic states, in the DFT code (112 atoms): 634 s on 16 vCPUs (AMD EPYC)."]}